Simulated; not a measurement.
{"formula": "V2IrGa", "space_group": "Immm", "property": "Bader charges", "method": {"name": "r²SCAN, with Bader's analysis of the density", "program": "our DFT code", "known_error": "In our tests on over 100 crystals, our DFT code's and VASP's mean charges of an element differed by 0.01 e in the median, and by about 0.3 e at most, in perchlorates, where our DFT code's match a calculation with all the electrons."}, "notes": ["A Bader charge is not an oxidation state: in a salt it's usually smaller, and in an alloy it also counts how the atoms share the space.", "Our own script averages the atoms' charges, and gives any maximum of the density on a bond between two like atoms of a non-metal or metalloid to those atoms.", "Electrons between the atoms, as in an electride, count as an atom's unless the density has a maximum there.", "The values leave out spin–orbit coupling.", "The remaining notes are on the crystal's structure and ground state.", "r²SCAN can give a metal moments that are too large, or that the real one lacks, and can choose the wrong order."], "structure": {"cell": {"a": 3.071, "b": 4.1, "c": 8.687}, "sites": [["V", "4i", 0, 0, 0.2453], ["Ir", "2b", 0, 0.5, 0.5], ["Ga", "2d", 0.5, 0, 0.5]], "relaxed_in": "r²SCAN", "starting_structure": "a calculated one from the Alexandria database"}, "values": {"mean_charges_e": {"V": 0.73, "Ir": -1.58, "Ga": 0.12}, "mean_basin_volumes_Å3": {"V": 10.9, "Ir": 20.3, "Ga": 12.6}}, "ground_state": {"method": "r²SCAN", "program": "our DFT code", "energy_above_hull_meV_per_atom": 76, "magnetic_order": "antiferromagnetic"}, "run_times": {"this_property": ["Our DFT code, r²SCAN single point with Bader charges (8 atoms, 1,920 k-points, spin-polarised): 21 s on 16 vCPUs (AMD EPYC)."]}}